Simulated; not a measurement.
{"formula": "Ba6IrIn2", "space_group": "P2_1/c", "property": "electric field gradients and quadrupole couplings", "method": {"name": "r²SCAN", "program": "dft", "known_error": "These runs use the DFT code's usual PAW data, as the ground state did."}, "notes": ["The gradients are for atoms at rest. Vzz is the tensor's principal value of largest size. A coupling is the size of eQVzz/h, for the isotope's tabulated quadrupole moment Q (Stone, IAEA, INDC(NDS)-0833, 2021). A site's number counts its element's sites in the structure's order.", "Spin–orbit coupling is left out, which can move the gradients at and beside Ir and In. In our tests it moved some heavy elements' by next to nothing, and Bi's in Bi₂Se₃ by over half.", "The gradients are those of the magnetic state, whose order, uneven filling of the orbitals or slight distortion can give a site a gradient or an asymmetry that the structure's symmetry forbids. Where it makes a site's atoms differ, the largest is given. An NQR line leaves out the hyperfine field of that order, which would split it.", "The remaining notes are on the crystal's structure and ground state.", "r²SCAN can give a metal moments that are too large, or that the real one lacks, and can choose the wrong order."], "caution": "Some of these results are doubtful; see the notes after them.", "values": {"sites": {"Ba1": {"Vzz_1e21_V_per_m2": -4.62, "asymmetry": 0.32, "isotope": "137Ba", "quadrupole_coupling_size_MHz": 26.4, "highest_NQR_line_MHz": 13.4}, "Ba2": {"Vzz_1e21_V_per_m2": 6.22, "asymmetry": 0.09, "isotope": "137Ba", "quadrupole_coupling_size_MHz": 35.5, "highest_NQR_line_MHz": 17.8}, "Ba3": {"Vzz_1e21_V_per_m2": -3.54, "asymmetry": 0.31, "isotope": "137Ba", "quadrupole_coupling_size_MHz": 20.2, "highest_NQR_line_MHz": 10.3}, "Ir": {"Vzz_1e21_V_per_m2": -2.96, "asymmetry": 0.75, "Vzz_axis": "at 70° to its shortest bond (to Ba)", "isotope": "191Ir", "quadrupole_coupling_size_MHz": 58.3, "highest_NQR_line_MHz": 31.7}, "In": {"Vzz_1e21_V_per_m2": -2.92, "asymmetry": 0.44, "isotope": "115In", "quadrupole_coupling_size_MHz": 54.5, "highest_NQR_line_MHz": 8.93}}}, "structure": {"cell": {"a": 8.115, "b": 8.893, "c": 14.215, "beta": 124.69}, "sites": [["Ba", "4e", 0.1497, 0.0244, 0.2468], ["Ba", "4e", 0.225, 0.7023, 0.0517], ["Ba", "4e", 0.3564, 0.1757, 0.0494], ["Ir", "2a", 0, 0, 0], ["In", "4e", 0.2765, 0.0882, 0.7483]], "relaxed_in": "r²SCAN", "starting_structure": "a calculated one from the Alexandria database"}, "ground_state": {"method": "r²SCAN", "program": "dft", "energy_above_hull_meV_per_atom": 20, "magnetic_order": "ferromagnetic"}, "notes_on_the_results": {"notes": ["By Löwdin's projections in the DFT code, Ir's d orbitals hold 8.36 electrons, and dxy + dx²−y² − (dxz + dyz)/2 − dz² is −0.01, with z along the axis of Vzz. These counts move charge from anions to cations, so they compare only between sites with like neighbours, and to about 0.03 electron. A positive imbalance makes Vzz more positive, but uneven p orbitals, which aren't counted, often outweigh it.", "The gradient at Ir is less sure than the known error says.", "At Ba1, Ba2, Ba3 and In, a coarser mesh of k-points may change the gradient by up to a quarter, or by 0.04 × 10²¹ V/m² where it is small."]}, "run_times": {"this_property": ["r²SCAN single point with electric field gradients (18 atoms, 240 k-points, spin-polarised): 3.5 min on 16 vCPUs (Intel Xeon).", "r²SCAN single point with electric field gradients on a coarser k-mesh as a check (18 atoms, 120 k-points, spin-polarised): 3.7 min on 16 vCPUs (Intel Xeon).", "r²SCAN single point (18 atoms, 120 k-points, spin-polarised): 3.1 min on 16 vCPUs (AMD EPYC).", "Together these used 2.8 vCPU-hours."]}}